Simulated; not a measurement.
{"formula": "Sm3Ga5O12", "space_group": "Ia-3d", "property": "refractive index and optical absorption", "method": {"name": "r²SCAN by independent particles, moved to HSE06's gap, without excitons, local fields, phonons or spin–orbit coupling", "program": "our DFT code", "known_error": "We have no test with 4f electrons held in the core, and in our tests on 54 other crystals with direct gaps over 1.2 eV, it missed the refractive index measured below the gap by 3% on average."}, "notes": ["The 4f electrons of Sm are held in the core, so every transition from or to them is missing, and the real crystal can absorb light below these onsets.", "The remaining notes are on the crystal's structure and ground state.", "Sm is calculated as trivalent, with its 4f electrons held in the core, so their moment and levels are left out. Its PAW file is pslibrary's, regenerated with an added f projector that was set by agreement with VASP.", "Sm's empty 4f level may really lie below the conduction band, and narrow the gap.", "The gap in r²SCAN is usually too narrow, unless a real 4f level lies inside it."], "structure": {"cell": {"a": 12.428}, "sites": [["Sm", "24c", 0.125, 0, 0.25], ["Ga", "16a", 0, 0, 0], ["Ga", "24d", 0.375, 0, 0.25], ["O", "96h", 0.0293, 0.0533, 0.6489]], "relaxed_in": "r²SCAN", "starting_structure": "a calculated one from the Materials Project"}, "values": {"refractive_index_at_long_wavelengths": 1.91, "electronic_permittivity": 3.65, "refractive_index_at_589_nm": 1.94, "abbe_number": 47, "onset_of_direct_absorption_at_1_per_μm_eV": 5.11, "onset_above_band_gap_eV": 0.01, "onset_of_direct_absorption_at_10_per_μm_eV": 6.31, "direct_absorption_at_589_nm_per_μm": 0, "efficiency_of_an_ideal_solar_cell_0.5_μm_thick_by_direct_absorption_percent": 0.0}, "ground_state": {"method": "r²SCAN", "program": "our DFT code", "energy_above_hull_meV_per_atom": 0, "magnetic_order_without_4f_moments": "none"}, "notes_on_the_results": {"notes": ["Every transition is moved up by 1.09 eV, which makes the least direct gap 5.11 eV, as in HSE06. That is also its band gap.", "The transition across r²SCAN's least direct gap, at Γ, is allowed: its Kane energy 2|p|²/m is 5.55 eV, as a mean over polarisations. That is summed over the 3 transitions within about 0.03 eV of the lowest.", "Up to 12 eV, the mean ε₂, smoothed by 0.1 eV, has peaks of 5.4 at 8.7 eV and 5.4 at 10.5 eV.", "The onsets share the error of HSE06's gap. In our tests on crystals other than halides to which it gave 4 to 6 eV, HSE06 missed 14 measured band gaps by 0.4 eV on average, nearly always too narrow, and 28 edges of absorption by as much, either way."]}, "run_times": {"this_property": ["Our DFT code, HSE06 single point (80 atoms, 2×2×2 k-mesh): 4.9 min on 32 vCPUs (Intel Xeon).", "Our DFT code, r²SCAN single point with independent-particle optics (80 atoms, 3×3×3 k-mesh, 616 bands, k·p interpolation between the k-points): 60 s on 16 vCPUs (AMD EPYC).", "Our DFT code, r²SCAN single point with independent-particle optics (80 atoms, 3×3×3 k-mesh, 1 k-point for the optics, 189 empty bands): 41 s on 16 vCPUs (AMD EPYC).", "Together these used 3.1 vCPU-hours."]}}